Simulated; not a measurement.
{"formula": "Mg4VPt5", "space_group": "P4/mmm", "property": "magnetic ground state among collinear orders", "method": {"name": "r²SCAN", "program": "dft", "known_error": "On metals of V to Ni other than oxides and halides in our tests, it told rightly whether a magnet has a net moment or is an antiferromagnet in 82 of 96, made strong magnets' net moments 14% too large on average, and gave moments to 13 of 22 that have no magnetic order. Its competing phases and elements may have used any of our builds. Put on one zero, their energies agreed within 0.13 meV per atom in nine of ten, but about one magnetic run in fifty ended in another state."}, "notes": ["The moments are spins alone, and a site's is that within a sphere whose radius is about 0.4 of its atom's shortest bond.", "The values with spin–orbit coupling rest on a further run, with no atom moved and the spins started along c. All the others leave it out.", "Plain r²SCAN's moments in the antiferromagnetic metals that we tested were about right where the measured ones are large, but 1 to 2 μB too high where those are about 2 μB or less. Plain r²SCAN also gives moments, small or large, to many metals that have no magnetic order."], "caution": "Some of these results are doubtful; see the notes after them.", "values": {"magnetic_order": "antiferromagnetic", "kind_of_order_is_decided_in_this_method": true, "net_moment_μB_per_formula_unit": 0.0, "site_moments_μB": {"V": [1.69, -1.69]}, "with_spin_orbit": {"sizes_of_spin_moments_μB": {"V": 1.64}}, "without_it_on_the_same_k_points": {"sizes_of_spin_moments_μB": {"V": 1.67}}, "list_of_orders": [{"order": "the ground state's order (spins opposed in half of the V–V pairs at 2.92 Å, all at 4.13 Å and none at 17.94 Å)", "energy_meV_per_magnetic_atom": -52}, {"order": "spins opposed in half of the V–V pairs at 2.92 Å, all at 4.13 Å and half at 17.94 Å", "energy_meV_per_magnetic_atom": -43}, {"order": "spins opposed in half of the V–V pairs at 2.92 Å, all at 4.13 Å and all at 17.94 Å", "energy_meV_per_magnetic_atom": -38}, {"order": "spins opposed in 1/4 of the V–V pairs at 2.92 Å, half at 4.13 Å and all at 17.94 Å", "energy_meV_per_magnetic_atom": -26}, {"order": "parallel spins", "energy_meV_per_magnetic_atom": 0}, {"order": "spins opposed in all of the V–V pairs at 2.92 Å, none at 4.13 Å and none at 17.94 Å", "energy_meV_per_magnetic_atom": 22}]}, "structure": {"cell": {"a": 2.913, "c": 18.019}, "sites": [["Mg", "2g", 0, 0, 0.2011], ["Mg", "2g", 0, 0, 0.4003], ["V", "1a", 0, 0, 0], ["Pt", "1d", 0.5, 0.5, 0.5], ["Pt", "2h", 0.5, 0.5, 0.0969], ["Pt", "2h", 0.5, 0.5, 0.3005]], "relaxed_in": "r²SCAN", "starting_structure": "a calculated one from the Alexandria database"}, "ground_state": {"method": "r²SCAN", "program": "dft", "energy_above_hull_meV_per_atom": 31}, "notes_on_the_results": {"notes": ["By their coarse meshes of k-points, the list's energies can be several meV off.", "Spins are opposed in half of the V–V pairs at 2.91 Å and in all at 4.12 Å. The spins form alternating (100) layers, 2.9 Å apart.", "This is the lowest state found from ten collinear starts. The list's distances and energies, per V, are from rougher runs with fewer k-points, on the structure relaxed from parallel spins. With the two compared states relaxed and with the full k-points, this state lies 54 meV per V below parallel spins. The list leaves out further states, from −17.3 up."]}}